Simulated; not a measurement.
{"formula": "TeSe2", "space_group": "P2_1", "property": "Seebeck coefficient against doping and temperature", "of": {"carriers": "electrons"}, "method": {"name": "Boltzmann equation at a constant relaxation time, on r²SCAN's bands with spin–orbit coupling and without rVV10", "program": "The DFT code and BoltzTraP2 26.3.1", "known_error": "In our tests on 18 doped crystals with gaps under 1 eV in r²SCAN, it missed 76 measured coefficients by 24 μV/K in the median, and nine in ten by under 100. Our checks add no k-points between the lines that a note describes, so a value can occasionally be off by several times what they show, above all where many bands cross near an edge, as in a supercell."}, "notes": ["Each mass is that of one parabolic band with as many electrons and the same conductivity or Seebeck coefficient. Those are of the electrons alone, and count the undoped crystal's own among them.", "The values without an axis are for grains of all orientations side by side. In so low a symmetry the axes are the conductivity's principal ones, which are found anew at each doping and temperature.", "While one sign of carrier conducts, the coefficient depends on how the relaxation time changes with energy, and not on its length. The second set of values has scattering in proportion to the density of states, which in doped crystals missed measurements by more, nearly always falling short, and sometimes had the wrong sign.", "Doping only moves the Fermi level in the static crystal's bands, which is crude at 10²¹ per cm³. Phonon drag and polarons are left out, and whether the crystal can be so doped or so heated isn't calculated.", "The remaining notes are on the crystal's structure and ground state.", "Without spin–orbit coupling, a narrow gap in r²SCAN+rVV10 of a compound of Sb, Te, Hg or Tl can be too wide as well as too narrow."], "caution": "Some of these results are doubtful; see the notes after them.", "values": {"net_doping_per_cm3": [1e+18, 1e+19, 1e+20, 1e+21], "seebeck_coefficient_microvolt_per_K": {"300 K": [-503, -311, -157, -52], "600 K": [-635, -439, -252, -92], "900 K": [-261, -488, -303, -125]}, "seebeck_coefficient_with_scattering_by_density_of_states_microvolt_per_K": {"300 K": [-398, -210, -69, -22], "600 K": [-525, -330, -153, -43], "900 K": [-77, -390, -215, -68]}, "seebeck_coefficient_by_axis_microvolt_per_K": {"best conducting": {"300 K": [-509, -316, -154, -59], "600 K": [-625, -429, -240, -100], "900 K": [-221, -497, -313, -129]}, "second": {"300 K": [-501, -310, -163, -42], "600 K": [-647, -451, -265, -78], "900 K": [-341, -476, -288, -109]}, "third": {"300 K": [-495, -304, -155, -54], "600 K": [-633, -437, -252, -102], "900 K": [-217, -492, -311, -140]}}, "conductivity_over_relaxation_time_1e18_per_ohm_m_s": {"300 K": [0.049, 0.49, 4.5, 35], "600 K": [0.041, 0.41, 3.9, 31], "900 K": [0.063, 0.34, 3.3, 27]}, "conductivity_over_relaxation_time_by_axis_1e18_per_ohm_m_s": {"best conducting": {"300 K": [0.06, 0.6, 5.7, 44], "600 K": [0.049, 0.49, 4.7, 38], "900 K": [0.075, 0.39, 3.8, 33]}, "second": {"300 K": [0.051, 0.5, 4.6, 38], "600 K": [0.044, 0.44, 4.3, 33], "900 K": [0.065, 0.39, 3.7, 28]}, "third": {"300 K": [0.037, 0.36, 3.2, 24], "600 K": [0.029, 0.29, 2.8, 22], "900 K": [0.048, 0.25, 2.4, 20]}}, "undoped_seebeck_coefficient_microvolt_per_K": {"600 K": 200, "900 K": 160}, "undoped_seebeck_coefficient_with_scattering_by_density_of_states_microvolt_per_K": {"600 K": 346, "900 K": 280}, "undoped_seebeck_coefficient_by_axis_microvolt_per_K": {"best conducting": {"600 K": 298, "900 K": 219}, "second": {"600 K": 17, "900 K": 52}, "third": {"600 K": 269, "900 K": 193}}, "undoped_conductivity_over_relaxation_time_1e18_per_ohm_m_s": {"600 K": 0.0018, "900 K": 0.059}, "undoped_conductivity_over_relaxation_time_by_axis_1e18_per_ohm_m_s": {"best conducting": {"600 K": 0.0022, "900 K": 0.075}, "second": {"600 K": 0.0017, "900 K": 0.055}, "third": {"600 K": 0.0014, "900 K": 0.048}}, "undoped_carriers_of_each_sign_per_cm3": {"600 K": 1.7e+16, "900 K": 6.4e+17}, "fermi_level_above_the_conduction_band_bottom_eV": {"300 K": [-0.07, -0.01, 0.07, 0.22], "600 K": [-0.23, -0.11, 0.02, 0.21], "900 K": [-0.39, -0.24, -0.05, 0.18]}, "conductivity_mass_in_electron_masses": {"300 K": [0.57, 0.58, 0.63, 0.81], "600 K": [0.69, 0.69, 0.72, 0.91], "900 K": [0.83, 0.83, 0.85, 1.0]}, "seebeck_mass_in_electron_masses": {"300 K": [1.1, 1.1, 1.4, 1.7], "600 K": [1.5, 1.5, 1.6, 1.6], "900 K": [1.6, 1.6, 1.6, 1.6]}, "highest_power_factor_over_relaxation_time_1e10_W_per_m_K2_s": {"300 K": 15, "600 K": 34, "900 K": 47}, "doping_at_that_power_factor_per_cm3": {"300 K": 4e+20, "600 K": 4e+20, "900 K": 5e+20}, "seebeck_coefficient_at_that_power_factor_microvolt_per_K": {"300 K": -95, "600 K": -151, "900 K": -170}, "with_a_coefficient_of_at_least_100_microvolt_per_K": {"highest_power_factor_over_relaxation_time_1e10_W_per_m_K2_s": {"300 K": 15}, "doping_at_that_power_factor_per_cm3": {"300 K": 4e+20}, "seebeck_coefficient_at_that_power_factor_microvolt_per_K": {"300 K": -100}}, "gap_of_these_bands_eV": 0.87}, "structure": {"cell": {"a": 5.245, "b": 4.15, "c": 8.799, "beta": 102.66}, "sites": [["Te", "2a", 0.0989, 0, 0.2296], ["Se", "2a", 0.2839, 0.8975, 0.8781], ["Se", "2a", 0.489, 0.391, 0.331]], "relaxed_in": "r²SCAN+rVV10", "starting_structure": "a calculated one from the Alexandria database"}, "ground_state": {"method": "r²SCAN+rVV10", "program": "dft", "energy_above_hull_meV_per_atom": 28, "magnetic_order": "none"}, "notes_on_the_results": {"notes": ["The undoped crystal's own electrons and holes change the coefficient by 10 μV/K or more up to 10¹⁹ per cm³ at 900 K, and the second set's often at heavier doping and lower temperature too. Those values hang on the gap, and on giving electrons and holes the same relaxation time. r²SCAN usually makes a gap too narrow. HSE06 gives these bands a gap of 1.25 eV.", "The bands have a gap of 0.87 eV, against a gap of 0.95 eV without spin–orbit coupling.", "Within 0.3 eV of their bottom, the conduction bands have minima at a point near k = (0.29, 0, −0.48) (2 valleys, in one spin–orbit branch), at a point near k = (0.49, 0, −0.15) (2 valleys, in one spin–orbit branch, 0.02 eV higher), at a point near k = (0.26, 0, −0.52) (2 valleys, in one spin–orbit branch, 0.07 eV higher), at a point near k = (0.47, 0.27, −0.19) (4 valleys, in one spin–orbit branch, 0.13 eV higher) and further off at other points. Here k is in the reciprocal axes of the conventional cell. Valleys with a barrier of under 15 meV between them count as one. Where the coupling parts the spins, a valley that is named for a point may lie beside it. Where two bands cross, the interpolation can make the crossing look like a valley.", "The sums count the calculated bands' states within 1.2 eV of the band edges, with BoltzTraP2's limit on the Fermi function's argument (fd._FD_XMAX) set to 60. For the second set, our script finds the mean squared velocity at each energy in bins of 0.005 meV, on up to eight randomly shifted k-meshes.", "BoltzTraP2 interpolated the bands from 1,715 k-points that symmetry leaves distinct, and misses further points near the edges by about 1 meV. The crystal's lattice planes lie up to 8.6 Å apart, so each k-point near a band edge was put on a line of 12 across the zone, at right angles to those planes. As a check, the sums were repeated with lines of half as many, and with a Fourier series that is smoother from one line to the next, each time with other random shifts. That changes the given tables of Seebeck coefficients and conductivities by 3% or less, with a coefficient's size taken as at least 86 μV/K and at most 500.", "The undoped values hang on the gap, and the coefficient above all on the assumption that electrons and holes have the same relaxation time. At 600 K they hold only for a perfect crystal, since a real one's defects can outnumber so few carriers. At 300 K so few carriers cross the gap that they aren't given.", "The highest power factor is sought among the dopings of 10¹⁷ to 10²¹ per cm³ that give the coefficient the carriers' own sign, and leave the Fermi level within 0.5 eV of the gap. At 300 K its coefficient is under 100 μV/K in size, so the carriers' own conduction of heat would leave a poor thermoelectric.", "The remaining notes are on the crystal's structure and ground state.", "The crystal lies 28 meV per atom above another structure of this formula, one from the Materials Project in space group C2."]}, "run_times": {"this_property": ["r²SCAN single point, 2 runs (6 atoms): 9 s (48 k-points) and 20 s (210 k-points) on 4 vCPUs (AMD EPYC).", "r²SCAN single point with band energies, 4 runs (6 atoms, 48 k-points): from 12 s (bands at 44 k-points) to 26 s (bands at 122 k-points) on 4 vCPUs (AMD EPYC), summing to 75 s.", "r²SCAN+SOC single point with band energies, 3 runs (6 atoms, 48 k-points): from 27 s (bands at 66 k-points) to 44 s (bands at 266 k-points) on 16 vCPUs, summing to 1.7 min.", "r²SCAN+SOC single point with band energies (6 atoms, 48 k-points, bands at 7 k-points): 25 s on 4 vCPUs (AMD EPYC).", "r²SCAN+SOC single point with band energies, 5 runs (6 atoms, 48 k-points): from 3.6 min (bands at 233 k-points) to 6.3 min (bands at 232 k-points) on 4 vCPUs (Intel Xeon), summing to 27 min.", "BoltzTraP2, band interpolation and Boltzmann transport (6 atoms, 18 bands, 1,715 irreducible k-points): 2.4 min on 16 vCPUs (AMD EPYC).", "BoltzTraP2, band interpolation and Boltzmann transport, 2 runs (6 atoms, 18 bands): 57 s (1,715 irreducible k-points) and 94 s (1,295 irreducible k-points) on 4 vCPUs (AMD EPYC).", "BoltzTraP2, band interpolation and search for valleys (6 atoms, 18 bands, 559 irreducible k-points): 29 s on 4 vCPUs (AMD EPYC).", "Together these used 3.2 vCPU-hours."]}}